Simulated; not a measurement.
{"series": "Core levels after adsorption of AlHMe2 on Ru(0001)", "what_changes": "how the surface is ended", "about": "These values are gathered from the members' own records, and the series may have further members that aren't given here. A pair of members is compared in the methods that have both. The methods disagree on it if two put it in opposite orders, each by more than any stated margin, and it's otherwise too close to tell if one is within that margin. Signs are counted likewise. A percentage is null where the mean size is within the margin. Agreement between methods doesn't show that they're right.", "quantities": [{"quantity": "Al 2p3/2 binding energy from the Fermi level, in eV", "methods_and_checks": ["Plane-wave PAW DFT in VASP 6.6.1, as the difference of total energies with and without a core hole, corrected on a surface for the hole's periodic images. Each functional takes the same structure, which r²SCAN+rVV10 in our DFT code relaxed, mostly from a learned potential's proposal. Each element's binding energies are tied to one measured line, so the functionals' agreement on their size shows little, and it's their changes between members that test them. The runs have a frozen core, and on our test molecules r²SCAN's 2p shifts of Al, Si, P and S were on average 6 to 7% larger than all-electron PySCF's, by up to 0.6 eV, and some metals' were off by as large a share or more. A small shift whose initial- and final-state parts nearly cancel can be off by a larger one. A member with unlike atoms of an element gives the sort that its note names. Unless the quantity names an element, that atom can be of another element from one member to the next, as the one that binds comes first. Outside metals each face has its own zero, its vacuum level, so a change of binding energy between faces includes that of their potentials, and spectra wouldn't show it as it stands. Members can differ in their site and coverage, and their own records have the known errors."], "members": [{"member": "bare Ru(0001)", "note": "2p3/2 of Al in AlHMe2, bonded to H and 2 C, and to 3 Ru of the surface; its sort is unchecked against measurements", "r²SCAN": 72.4, "RPBE": 72.42, "PBEsol": 72.36}, {"member": "Ru(0001), with a full layer of H in fcc hollows", "note": "2p3/2 of Al in AlHMe2, bonded to H and 2 C, and to 2 Ru of the surface; its sort is unchecked against measurements", "r²SCAN": 72.47, "RPBE": 72.51, "PBEsol": 72.46}, {"member": "Ru(0001), with a quarter layer of O in hcp hollows (2×2)", "note": "2p3/2 of Al in AlHMe2, bonded to H and 2 C, and to O and Ru of the surface; its own record has a doubt; its sort is unchecked against measurements", "r²SCAN": 72.61, "RPBE": 72.65, "PBEsol": 72.55}], "agreement": {"margin": 0.1, "all methods": {"on_each_member's_sign": {"agree": 3, "disagree": 0}, "on_each_pair's_order": {"agree": 1, "disagree": 0, "too_close_to_tell": 2}}, "RPBE against r²SCAN": {"on_each_member's_sign": {"agree": 3, "disagree": 0}, "on_each_pair's_order": {"agree": 2, "disagree": 0, "too_close_to_tell": 1}, "mean_difference": 0.0333, "mean_absolute_difference_as_percent_of_the_mean_size": 0.0, "mean_absolute_difference_in_changes_between_members_as_percent_of_their_mean_size": 9.5}, "PBEsol against r²SCAN": {"on_each_member's_sign": {"agree": 3, "disagree": 0}, "on_each_pair's_order": {"agree": 1, "disagree": 0, "too_close_to_tell": 2}, "mean_difference": -0.0367, "mean_absolute_difference_as_percent_of_the_mean_size": 0.1, "mean_absolute_difference_in_changes_between_members_as_percent_of_their_mean_size": 23.8}}}, {"quantity": "shift from free AlHMe2's Al bonded to H and 2 C, in eV", "methods_and_checks": ["Plane-wave PAW DFT in VASP 6.6.1, as the difference of total energies with and without a core hole, corrected on a surface for the hole's periodic images. Each functional takes the same structure, which r²SCAN+rVV10 in our DFT code relaxed, mostly from a learned potential's proposal. Each element's binding energies are tied to one measured line, so the functionals' agreement on their size shows little, and it's their changes between members that test them. The runs have a frozen core, and on our test molecules r²SCAN's 2p shifts of Al, Si, P and S were on average 6 to 7% larger than all-electron PySCF's, by up to 0.6 eV, and some metals' were off by as large a share or more. A small shift whose initial- and final-state parts nearly cancel can be off by a larger one. A member with unlike atoms of an element gives the sort that its note names. Unless the quantity names an element, that atom can be of another element from one member to the next, as the one that binds comes first. Outside metals each face has its own zero, its vacuum level, so a change of binding energy between faces includes that of their potentials, and spectra wouldn't show it as it stands. Members can differ in their site and coverage, and their own records have the known errors."], "members": [{"member": "bare Ru(0001)", "note": "2p3/2 of Al in AlHMe2, bonded to H and 2 C, and to 3 Ru of the surface; counted from free AlHMe2's Al bonded to H and 2 C; its sort is unchecked against measurements", "r²SCAN": -2.35, "RPBE": -2.47, "PBEsol": -2.24}, {"member": "Ru(0001), with a full layer of H in fcc hollows", "note": "2p3/2 of Al in AlHMe2, bonded to H and 2 C, and to 2 Ru of the surface; counted from free AlHMe2's Al bonded to H and 2 C; its sort is unchecked against measurements", "r²SCAN": -2.33, "RPBE": -2.4, "PBEsol": -2.29}, {"member": "Ru(0001), with a quarter layer of O in hcp hollows (2×2)", "note": "2p3/2 of Al in AlHMe2, bonded to H and 2 C, and to O and Ru of the surface; counted from free AlHMe2's Al bonded to H and 2 C; its own record has a doubt; its sort is unchecked against measurements", "r²SCAN": -1.98, "RPBE": -2.07, "PBEsol": -1.93}], "agreement": {"margin": 0.1, "all methods": {"on_each_member's_sign": {"agree": 3, "disagree": 0}, "on_each_pair's_order": {"agree": 2, "disagree": 0, "too_close_to_tell": 1}}, "RPBE against r²SCAN": {"on_each_member's_sign": {"agree": 3, "disagree": 0}, "on_each_pair's_order": {"agree": 2, "disagree": 0, "too_close_to_tell": 1}, "mean_difference": -0.0933, "mean_absolute_difference_as_percent_of_the_mean_size": 4.2, "mean_absolute_difference_in_changes_between_members_as_percent_of_their_mean_size": 13.5}, "PBEsol against r²SCAN": {"on_each_member's_sign": {"agree": 3, "disagree": 0}, "on_each_pair's_order": {"agree": 2, "disagree": 0, "too_close_to_tell": 1}, "mean_difference": 0.0667, "mean_absolute_difference_as_percent_of_the_mean_size": 3.0, "mean_absolute_difference_in_changes_between_members_as_percent_of_their_mean_size": 18.9}}}, {"quantity": "C 1s binding energy from the Fermi level, in eV", "methods_and_checks": ["Plane-wave PAW DFT in VASP 6.6.1, as the difference of total energies with and without a core hole, corrected on a surface for the hole's periodic images. Each functional takes the same structure, which r²SCAN+rVV10 in our DFT code relaxed, mostly from a learned potential's proposal. Each element's binding energies are tied to one measured line, so the functionals' agreement on their size shows little, and it's their changes between members that test them. The runs have a frozen core, and on our test molecules r²SCAN's 2p shifts of Al, Si, P and S were on average 6 to 7% larger than all-electron PySCF's, by up to 0.6 eV, and some metals' were off by as large a share or more. A small shift whose initial- and final-state parts nearly cancel can be off by a larger one. A member with unlike atoms of an element gives the sort that its note names. Unless the quantity names an element, that atom can be of another element from one member to the next, as the one that binds comes first. Outside metals each face has its own zero, its vacuum level, so a change of binding energy between faces includes that of their potentials, and spectra wouldn't show it as it stands. Members can differ in their site and coverage, and their own records have the known errors."], "members": [{"member": "bare Ru(0001)", "note": "1s of C in AlHMe2, bonded to 3 H and Al, and to Ru of the surface; its sort is unchecked against measurements", "r²SCAN": 283.35, "RPBE": 283.39, "PBEsol": 283.4}, {"member": "Ru(0001), with a full layer of H in fcc hollows", "note": "1s of C in AlHMe2, bonded to 3 H and Al; its sort is unchecked against measurements", "r²SCAN": 282.78, "RPBE": 282.89, "PBEsol": 282.91}, {"member": "Ru(0001), with a quarter layer of O in hcp hollows (2×2)", "note": "1s of C in AlHMe2, bonded to 3 H and Al; its own record has a doubt; its sort is unchecked against measurements", "r²SCAN": 282.6, "RPBE": 282.73, "PBEsol": 282.68}], "agreement": {"margin": 0.1, "all methods": {"on_each_member's_sign": {"agree": 3, "disagree": 0}, "on_each_pair's_order": {"agree": 3, "disagree": 0}}, "RPBE against r²SCAN": {"on_each_member's_sign": {"agree": 3, "disagree": 0}, "on_each_pair's_order": {"agree": 3, "disagree": 0}, "mean_difference": 0.0933, "mean_absolute_difference_as_percent_of_the_mean_size": 0.0, "mean_absolute_difference_in_changes_between_members_as_percent_of_their_mean_size": 12.0}, "PBEsol against r²SCAN": {"on_each_member's_sign": {"agree": 3, "disagree": 0}, "on_each_pair's_order": {"agree": 3, "disagree": 0}, "mean_difference": 0.0867, "mean_absolute_difference_as_percent_of_the_mean_size": 0.0, "mean_absolute_difference_in_changes_between_members_as_percent_of_their_mean_size": 10.7}}}, {"quantity": "shift from free AlHMe2's C bonded to 3 H and Al, in eV", "methods_and_checks": ["Plane-wave PAW DFT in VASP 6.6.1, as the difference of total energies with and without a core hole, corrected on a surface for the hole's periodic images. Each functional takes the same structure, which r²SCAN+rVV10 in our DFT code relaxed, mostly from a learned potential's proposal. Each element's binding energies are tied to one measured line, so the functionals' agreement on their size shows little, and it's their changes between members that test them. The runs have a frozen core, and on our test molecules r²SCAN's 2p shifts of Al, Si, P and S were on average 6 to 7% larger than all-electron PySCF's, by up to 0.6 eV, and some metals' were off by as large a share or more. A small shift whose initial- and final-state parts nearly cancel can be off by a larger one. A member with unlike atoms of an element gives the sort that its note names. Unless the quantity names an element, that atom can be of another element from one member to the next, as the one that binds comes first. Outside metals each face has its own zero, its vacuum level, so a change of binding energy between faces includes that of their potentials, and spectra wouldn't show it as it stands. Members can differ in their site and coverage, and their own records have the known errors."], "members": [{"member": "bare Ru(0001)", "note": "1s of C in AlHMe2, bonded to 3 H and Al, and to Ru of the surface; counted from free AlHMe2's C bonded to 3 H and Al; its sort is unchecked against measurements", "r²SCAN": -1.25, "RPBE": -1.39, "PBEsol": -1.17}, {"member": "Ru(0001), with a full layer of H in fcc hollows", "note": "1s of C in AlHMe2, bonded to 3 H and Al; counted from free AlHMe2's C bonded to 3 H and Al; its sort is unchecked against measurements", "r²SCAN": -1.87, "RPBE": -1.91, "PBEsol": -1.81}, {"member": "Ru(0001), with a quarter layer of O in hcp hollows (2×2)", "note": "1s of C in AlHMe2, bonded to 3 H and Al; counted from free AlHMe2's C bonded to 3 H and Al; its own record has a doubt; its sort is unchecked against measurements", "r²SCAN": -1.85, "RPBE": -1.9, "PBEsol": -1.77}], "agreement": {"margin": 0.1, "all methods": {"on_each_member's_sign": {"agree": 3, "disagree": 0}, "on_each_pair's_order": {"agree": 2, "disagree": 0, "too_close_to_tell": 1}}, "RPBE against r²SCAN": {"on_each_member's_sign": {"agree": 3, "disagree": 0}, "on_each_pair's_order": {"agree": 2, "disagree": 0, "too_close_to_tell": 1}, "mean_difference": -0.0767, "mean_absolute_difference_as_percent_of_the_mean_size": 4.6, "mean_absolute_difference_in_changes_between_members_as_percent_of_their_mean_size": 16.1}, "PBEsol against r²SCAN": {"on_each_member's_sign": {"agree": 3, "disagree": 0}, "on_each_pair's_order": {"agree": 2, "disagree": 0, "too_close_to_tell": 1}, "mean_difference": 0.0733, "mean_absolute_difference_as_percent_of_the_mean_size": 4.4, "mean_absolute_difference_in_changes_between_members_as_percent_of_their_mean_size": 3.2}}}, {"quantity": "shift from the substrate's own line, of a surface atom that the species has changed, in eV", "methods_and_checks": ["Plane-wave PAW DFT in VASP 6.6.1, as the difference of total energies with and without a core hole, corrected on a surface for the hole's periodic images. Each functional takes the same structure, which r²SCAN+rVV10 in our DFT code relaxed, mostly from a learned potential's proposal. Each element's binding energies are tied to one measured line, so the functionals' agreement on their size shows little, and it's their changes between members that test them. The runs have a frozen core, and on our test molecules r²SCAN's 2p shifts of Al, Si, P and S were on average 6 to 7% larger than all-electron PySCF's, by up to 0.6 eV, and some metals' were off by as large a share or more. A small shift whose initial- and final-state parts nearly cancel can be off by a larger one. A member with unlike atoms of an element gives the sort that its note names. Unless the quantity names an element, that atom can be of another element from one member to the next, as the one that binds comes first. Outside metals each face has its own zero, its vacuum level, so a change of binding energy between faces includes that of their potentials, and spectra wouldn't show it as it stands. Members can differ in their site and coverage, and their own records have the known errors."], "members": [{"member": "bare Ru(0001)", "note": "3d5/2 of surface Ru bonded to H and 9 Ru, and to Al of the species; its sort is unchecked against measurements", "r²SCAN": -0.25, "RPBE": -0.25, "PBEsol": -0.26}, {"member": "Ru(0001), with a full layer of H in fcc hollows", "note": "3d5/2 of surface Ru bonded to 3 H and 9 Ru, and to Al of the species; its sort is unchecked against measurements", "r²SCAN": -0.2, "RPBE": -0.19, "PBEsol": -0.24}, {"member": "Ru(0001), with a quarter layer of O in hcp hollows (2×2)", "note": "3d5/2 of surface Ru bonded to H and 9 Ru, and to Al of the species; its own record has a doubt; its sort is unchecked against measurements", "r²SCAN": -0.34, "RPBE": -0.31, "PBEsol": -0.32}], "agreement": {"margin": 0.1, "all methods": {"on_each_member's_sign": {"agree": 3, "disagree": 0}, "on_each_pair's_order": {"agree": 0, "disagree": 0, "too_close_to_tell": 3}}, "RPBE against r²SCAN": {"on_each_member's_sign": {"agree": 3, "disagree": 0}, "on_each_pair's_order": {"agree": 1, "disagree": 0, "too_close_to_tell": 2}, "mean_difference": 0.0133, "mean_absolute_difference_as_percent_of_the_mean_size": 5.1, "mean_absolute_difference_in_changes_between_members_as_percent_of_their_mean_size": null}, "PBEsol against r²SCAN": {"on_each_member's_sign": {"agree": 3, "disagree": 0}, "on_each_pair's_order": {"agree": 0, "disagree": 0, "too_close_to_tell": 3}, "mean_difference": -0.01, "mean_absolute_difference_as_percent_of_the_mean_size": 8.9, "mean_absolute_difference_in_changes_between_members_as_percent_of_their_mean_size": null}}}]}